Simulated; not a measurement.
{"material": "amorphous B₂O₃ on Si", "family": "amorphous insulators on silicon, germanium and other cubic channels", "design": {"channel": "Si", "host": "B", "guest": null, "share": 0.1, "nitrogen": 0}, "what": "one periodic stack of amorphous B₂O₃ and Si(001), with two interfaces", "formula": "B58O103Si88", "method": "A stack is periodic, with two abrupt interfaces on Si(001), and has no native oxide, interlayer, hydrogen or fixed charge. The insulator has just enough extra anions to take the electrons of the faces' cut bonds. The insulator was melted and quenched between the faces by the learned potential PET-MAD, with every mass set to 25 u, under restraints that keep the channel whole, its back bonds free of anions, the anions apart and the film unpolarised. Then r²SCAN relaxed it for up to about eight steps at one k-point, with the channel's inner planes held, and lined up the two sides by the potentials at their atoms. The insulator's edges are medians over 6 cells of the glass alone, which PET-MAD quenched and r²SCAN relaxed. They are from PBE0 with 1/ε∞ of exact exchange, in one snapshot of PET-MAD's zero-point and 300 K vibrations. The channel's edges are HSE06's at r²SCAN's lattice, with the valence edge raised as spin–orbit coupling raises r²SCAN's. The code is our DFT code, but for the channel's lattice and spin–orbit shift and the glass's ε∞, which are VASP's.", "check_against_measurements": {"summary": "This method failed its check, against internal photoemission from one group on 12 channels and photoemission from seven groups on silicon. Between channels, a change in the insulator's conduction edge over the channel's valence edge was 0.68 eV off (root mean square), where 0.5 was allowed and predicting no change gives 0.70. A change of insulator was 0.69 eV off for electrons, against 0.64, and 0.87 for holes, against 0.92. Without silica, both were about twice as far off as predicting no change. Against internal photoemission, the conduction edges of insulators other than silica lay 0.5 eV too low on silicon, on average, and 0.5 eV too high on germanium. Barriers for holes were 0.7 eV too high on average, and Al₂O₃'s and HfO₂'s on silicon 0.9 to 2.3 eV too high. Nine of the alloy channels weren't compared, SiGe among them. The channel's gap, which the barrier for electrons subtracts, is unchecked, as are the density, the permittivity and the bonds.", "properties": {}}, "caveats": ["The potential feels no long-range field, and it sets where the ions near the interface end up, and so the interface's dipole. Melting eight pairs again in r²SCAN moved their mean barriers by up to 0.7 eV, and the standard errors leave that out.", "A stack has a gap if r²SCAN gives it over 0.3 eV at its one k-point. The others are averaged in, and the mean is unsound if they are the majority.", "By our own rule, a cell is partly crystallised if its cations' strongest Bragg peak is over half a perfect crystal's. Glassy ones have 0.15 to 0.4 of it, and some lie between.", "The hybrid's gaps of these glasses can miss those of real films by about 2 eV either way. Silica's is 9.9 eV against a measured 8.9 (Afanas'ev and Stesmans, 2000)."], "this_stack": {"electron_barrier_ev": 2.374, "hole_barrier_ev": 6.893, "r2scan_gap_at_one_k_point_ev": 1.291}, "mean_of_all_stacks": {"electron_barrier_ev": 3.426, "hole_barrier_ev": 5.84, "percent_with_a_gap": 100.0}, "partly_crystallised": false, "strongest_bragg_peak_of_the_cations": 0.177, "mean_atom_of_the_channel_faces": {"bonds_to_insulator_anions": 2.0, "bonds_to_insulator_cations": 0.0, "bonds_along_the_face": 0.0, "share_with_under_four_bonds": 0.0}, "largest_force_left_ev_angstrom": 0.062, "quench_ps": 13.8, "structure_from_learned_potential": {"lattice_angstrom": [[10.88, 0.0, 0.0], [0.0, 10.88, 0.0], [0.0, 0.0, 35.153]], "sites_fractional": [["Si", 0.0193, 0.0251, 0.3872], ["Si", 0.2283, 0.2279, 0.3829], ["Si", 0.9681, 0.4731, 0.3871], ["Si", 0.2786, 0.7832, 0.3906], ["Si", 0.4891, 0.9837, 0.3782], ["Si", 0.7628, 0.2658, 0.3836], ["Si", 0.5222, 0.5243, 0.3868], ["Si", 0.7292, 0.7273, 0.3818], ["Si", 0.1182, 0.3745, 0.3485], ["Si", 0.37, 0.1236, 0.3446], ["Si", 0.1246, 0.8743, 0.3513], ["Si", 0.3719, 0.6284, 0.3511], ["Si", 0.621, 0.3775, 0.3475], ["Si", 0.8747, 0.1232, 0.3476], ["Si", 0.6238, 0.8662, 0.3432], ["Si", 0.8728, 0.6177, 0.3469], ["Si", 0.9978, 0.2495, 0.3088], ["Si", 0.245, 0.9945, 0.3088], ["Si", 0.0004, 0.7492, 0.3112], ["Si", 0.2485, 0.5006, 0.3115], ["Si", 0.4981, 0.2512, 0.3091], ["Si", 0.7508, 0.9984, 0.309], ["Si", 0.4933, 0.7438, 0.308], ["Si", 0.7478, 0.4972, 0.3082], ["Si", 0.125, 0.125, 0.2708], ["Si", 0.375, 0.375, 0.2708], ["Si", 0.125, 0.625, 0.2708], ["Si", 0.375, 0.875, 0.2708], ["Si", 0.625, 0.125, 0.2708], ["Si", 0.875, 0.375, 0.2708], ["Si", 0.625, 0.625, 0.2708], ["Si", 0.875, 0.875, 0.2708], ["Si", 0.0, 0.0, 0.2321], ["Si", 0.25, 0.25, 0.2321], ["Si", 0.0, 0.5, 0.2321], ["Si", 0.25, 0.75, 0.2321], ["Si", 0.5, 0.0, 0.2321], ["Si", 0.75, 0.25, 0.2321], ["Si", 0.5, 0.5, 0.2321], ["Si", 0.75, 0.75, 0.2321], ["Si", 0.125, 0.375, 0.1934], ["Si", 0.375, 0.125, 0.1934], ["Si", 0.125, 0.875, 0.1934], ["Si", 0.375, 0.625, 0.1934], ["Si", 0.625, 0.375, 0.1934], ["Si", 0.875, 0.125, 0.1934], ["Si", 0.625, 0.875, 0.1934], ["Si", 0.875, 0.625, 0.1934], ["Si", 0.0, 0.25, 0.1547], ["Si", 0.25, 0.0, 0.1547], ["Si", 0.0, 0.75, 0.1547], ["Si", 0.25, 0.5, 0.1547], ["Si", 0.5, 0.25, 0.1547], ["Si", 0.75, 0.0, 0.1547], ["Si", 0.5, 0.75, 0.1547], ["Si", 0.75, 0.5, 0.1547], ["Si", 0.125, 0.125, 0.1161], ["Si", 0.375, 0.375, 0.1161], ["Si", 0.125, 0.625, 0.1161], ["Si", 0.375, 0.875, 0.1161], ["Si", 0.625, 0.125, 0.1161], ["Si", 0.875, 0.375, 0.1161], ["Si", 0.625, 0.625, 0.1161], ["Si", 0.875, 0.875, 0.1161], ["Si", 0.0071, 0.9983, 0.077], ["Si", 0.2534, 0.2495, 0.0744], ["Si", 0.0014, 0.5041, 0.0755], ["Si", 0.2455, 0.7504, 0.0757], ["Si", 0.5004, 0.0003, 0.0791], ["Si", 0.7497, 0.2503, 0.0792], ["Si", 0.5018, 0.4971, 0.0749], ["Si", 0.7525, 0.7438, 0.0769], ["Si", 0.1268, 0.3799, 0.0361], ["Si", 0.3883, 0.1201, 0.0366], ["Si", 0.1237, 0.8761, 0.0338], ["Si", 0.3723, 0.6246, 0.0374], ["Si", 0.6331, 0.3663, 0.0368], ["Si", 0.8779, 0.1282, 0.0426], ["Si", 0.6235, 0.8733, 0.0422], ["Si", 0.8803, 0.6315, 0.0342], ["Si", 0.9775, 0.2665, 0.0017], ["Si", 0.2813, 0.9781, 0.9977], ["Si", 0.9628, 0.7949, 0.9921], ["Si", 0.2394, 0.517, 0.9954], ["Si", 0.5535, 0.2019, 0.9977], ["Si", 0.755, 0.997, 0.0069], ["Si", 0.483, 0.7723, 0.0023], ["Si", 0.7789, 0.4732, 0.9994], ["O", 0.7098, 0.9844, 0.8346], ["B", 0.0062, 0.3954, 0.8403], ["O", 0.042, 0.6063, 0.6885], ["O", 0.2998, 0.0182, 0.5163], ["O", 0.5265, 0.1692, 0.4615], ["O", 0.224, 0.6266, 0.7763], ["B", 0.845, 0.0497, 0.9032], ["O", 0.0441, 0.5267, 0.752], ["B", 0.5152, 0.292, 0.7677], ["O", 0.2481, 0.4848, 0.5296], ["O", 0.4112, 0.8179, 0.736], ["B", 0.6725, 0.2924, 0.8686], ["B", 0.2403, 0.4185, 0.6916], ["B", 0.5469, 0.1197, 0.7272], ["O", 0.3172, 0.9948, 0.8296], ["B", 0.3416, 0.6164, 0.792], ["B", 0.6908, 0.9398, 0.734], ["B", 0.18, 0.5503, 0.7502], ["B", 0.4394, 0.0009, 0.8201], ["B", 0.8576, 0.8937, 0.4364], ["O", 0.7291, 0.835, 0.7164], ["O", 0.2449, 0.4904, 0.724], ["B", 0.57, 0.4563, 0.5064], ["O", 0.2272, 0.0604, 0.9619], ["O", 0.2405, 0.7573, 0.4351], ["O", 0.1789, 0.4589, 0.6601], ["O", 0.184, 0.6858, 0.5752], ["B", 0.5341, 0.7, 0.8924], ["O", 0.5894, 0.3336, 0.501], ["B", 0.0442, 0.6028, 0.8776], ["B", 0.1034, 0.5975, 0.5862], ["O", 0.4232, 0.3314, 0.7442], ["B", 0.4959, 0.2904, 0.9207], ["B", 0.1182, 0.6801, 0.9409], ["O", 0.6208, 0.7946, 0.4882], ["O", 0.5012, 0.2528, 0.9578], ["O", 0.3374, 0.8893, 0.8874], ["B", 0.8927, 0.1754, 0.683], ["O", 0.3155, 0.4425, 0.9623], ["O", 0.5751, 0.7583, 0.86], ["O", 0.6819, 0.2584, 0.6492], ["O", 0.8674, 0.3655, 0.3954], ["O", 0.6577, 0.0969, 0.987], ["O", 0.6246, 0.0584, 0.6328], ["O", 0.9969, 0.3704, 0.8011], ["O", 0.594, 0.2806, 0.8979], ["B", 0.1501, 0.0153, 0.7578], ["O", 0.7279, 0.4597, 0.6686], ["B", 0.0957, 0.5526, 0.6569], ["O", 0.9865, 0.1325, 0.705], ["O", 0.7055, 0.1921, 0.8479], ["B", 0.2605, 0.903, 0.5278], ["O", 0.3849, 0.8886, 0.3936], ["O", 0.4183, 0.7015, 0.9071], ["O", 0.3783, 0.5019, 0.8017], ["O", 0.755, 0.0009, 0.9173], ["B", 0.4198, 0.0516, 0.5173], ["O", 0.0583, 0.5913, 0.6224], ["O", 0.5159, 0.0878, 0.8349], ["O", 0.3168, 0.3945, 0.4723], ["O", 0.2869, 0.7877, 0.6259], ["O", 0.8078, 0.8993, 0.4717], ["O", 0.5419, 0.355, 0.7998], ["B", 0.3014, 0.3479, 0.9375], ["O", 0.3148, 0.3039, 0.4124], ["O", 0.8781, 0.3674, 0.9842], ["O", 0.7336, 0.9675, 0.7691], ["O", 0.3863, 0.8757, 0.9836], ["B", 0.7165, 0.9109, 0.8036], ["O", 0.6087, 0.0171, 0.7156], ["B", 0.9755, 0.5614, 0.7177], ["B", 0.6693, 0.5067, 0.852], ["O", 0.9484, 0.9731, 0.4251], ["B", 0.5786, 0.9449, 0.6415], ["B", 0.2461, 0.7839, 0.5896], ["O", 0.1537, 0.6196, 0.9768], ["O", 0.1262, 0.127, 0.3993], ["O", 0.8583, 0.486, 0.4771], ["O", 0.2251, 0.8199, 0.5001], ["O", 0.4589, 0.4639, 0.425], ["O", 0.0356, 0.32, 0.7362], ["B", 0.7064, 0.7879, 0.6812], ["B", 0.1595, 0.1663, 0.9577], ["O", 0.4195, 0.815, 0.4688], ["O", 0.0091, 0.7559, 0.9505], ["O", 0.4791, 0.9259, 0.7907], ["O", 0.7102, 0.5297, 0.962], ["B", 0.7441, 0.7964, 0.4847], ["O", 0.6193, 0.6274, 0.9111], ["O", 0.9406, 0.106, 0.8891], ["O", 0.3857, 0.3346, 0.9083], ["B", 0.7742, 0.56, 0.6869], ["O", 0.0398, 0.1736, 0.97], ["B", 0.3642, 0.3885, 0.4368], ["B", 0.321, 0.8893, 0.7196], ["B", 0.6418, 0.0874, 0.8394], ["O", 0.0358, 0.5084, 0.8509], ["O", 0.5771, 0.0459, 0.4102], ["O", 0.3101, 0.8993, 0.6816], ["B", 0.4295, 0.8216, 0.7749], ["O", 0.8527, 0.8999, 0.9865], ["B", 0.6318, 0.6186, 0.9494], ["B", 0.3896, 0.2644, 0.713], ["O", 0.7421, 0.6701, 0.673], ["O", 0.1762, 0.8363, 0.8451], ["O", 0.9887, 0.2978, 0.8639], ["O", 0.8168, 0.093, 0.6651], ["O", 0.583, 0.1899, 0.7578], ["B", 0.1241, 0.5013, 0.5259], ["O", 0.0569, 0.5235, 0.5581], ["O", 0.7009, 0.2184, 0.4233], ["O", 0.7301, 0.4015, 0.8603], ["B", 0.0549, 0.1951, 0.7312], ["O", 0.0092, 0.5236, 0.4285], ["B", 0.2949, 0.7994, 0.4684], ["B", 0.5256, 0.2277, 0.4963], ["B", 0.2737, 0.9087, 0.8552], ["B", 0.0212, 0.3965, 0.7658], ["O", 0.1493, 0.1394, 0.749], ["B", 0.9783, 0.5045, 0.4663], ["O", 0.5418, 0.5083, 0.8463], ["O", 0.6509, 0.8492, 0.6525], ["O", 0.8736, 0.2998, 0.6789], ["O", 0.4587, 0.9219, 0.6319], ["O", 0.4125, 0.7182, 0.7962], ["O", 0.6285, 0.6264, 0.3993], ["O", 0.6631, 0.539, 0.5041], ["O", 0.7316, 0.6098, 0.8424], ["B", 0.5149, 0.8604, 0.4902], ["B", 0.0113, 0.0002, 0.8145], ["O", 0.3017, 0.3101, 0.6888], ["B", 0.0523, 0.8183, 0.8502], ["O", 0.5114, 0.9659, 0.5111], ["O", 0.0041, 0.7137, 0.8634], ["O", 0.7119, 0.7869, 0.807], ["O", 0.2378, 0.9414, 0.7435], ["O", 0.063, 0.9656, 0.7807], ["B", 0.3193, 0.781, 0.9082], ["B", 0.7757, 0.5695, 0.491], ["O", 0.973, 0.9099, 0.8386], ["B", 0.3406, 0.4601, 0.505], ["O", 0.2136, 0.7611, 0.926], ["O", 0.4478, 0.1553, 0.7051], ["O", 0.8113, 0.6913, 0.4889], ["O", 0.2651, 0.8817, 0.5656], ["B", 0.3565, 0.8697, 0.6468], ["B", 0.973, 0.1757, 0.8577], ["B", 0.486, 0.4553, 0.8163], ["O", 0.9988, 0.1227, 0.8233], ["O", 0.8124, 0.8073, 0.4112], ["O", 0.0746, 0.4982, 0.4904], ["O", 0.0883, 0.5855, 0.9125], ["B", 0.6732, 0.7209, 0.838], ["O", 0.2062, 0.2671, 0.9401], ["O", 0.5701, 0.6984, 0.9725], ["B", 0.708, 0.1339, 0.649], ["B", 0.6031, 0.1462, 0.4323], ["B", 0.7613, 0.3398, 0.6658], ["O", 0.4551, 0.5025, 0.5134], ["O", 0.4536, 0.1726, 0.523], ["O", 0.8547, 0.5438, 0.7179]]}, "structure_after_r2scan": {"lattice_angstrom": [[10.88, 0.0, 0.0], [0.0, 10.88, 0.0], [0.0, 0.0, 35.153]], "sites_fractional": [["Si", 0.0232, 0.0281, 0.3881], ["Si", 0.2314, 0.2287, 0.385], ["Si", 0.9735, 0.475, 0.387], ["Si", 0.2872, 0.7892, 0.3916], ["Si", 0.4935, 0.9874, 0.3785], ["Si", 0.7694, 0.2724, 0.3846], ["Si", 0.5266, 0.5258, 0.3873], ["Si", 0.7304, 0.728, 0.3827], ["Si", 0.1227, 0.3746, 0.3494], ["Si", 0.373, 0.1272, 0.3458], ["Si", 0.129, 0.8771, 0.3526], ["Si", 0.3759, 0.6313, 0.3523], ["Si", 0.6255, 0.3798, 0.3481], ["Si", 0.8777, 0.1264, 0.3488], ["Si", 0.6265, 0.868, 0.3439], ["Si", 0.8759, 0.6204, 0.3479], ["Si", 0.0002, 0.2511, 0.3091], ["Si", 0.248, 0.9975, 0.3093], ["Si", 0.0032, 0.7518, 0.3114], ["Si", 0.251, 0.5025, 0.3118], ["Si", 0.5007, 0.2535, 0.3093], ["Si", 0.7533, 0.0008, 0.3094], ["Si", 0.4958, 0.746, 0.3083], ["Si", 0.7508, 0.4998, 0.3084], ["Si", 0.125, 0.125, 0.2708], ["Si", 0.375, 0.375, 0.2708], ["Si", 0.125, 0.625, 0.2708], ["Si", 0.375, 0.875, 0.2708], ["Si", 0.625, 0.125, 0.2708], ["Si", 0.875, 0.375, 0.2708], ["Si", 0.625, 0.625, 0.2708], ["Si", 0.875, 0.875, 0.2708], ["Si", 0.0, 0.0, 0.2321], ["Si", 0.25, 0.25, 0.2321], ["Si", 0.0, 0.5, 0.2321], ["Si", 0.25, 0.75, 0.2321], ["Si", 0.5, 0.0, 0.2321], ["Si", 0.75, 0.25, 0.2321], ["Si", 0.5, 0.5, 0.2321], ["Si", 0.75, 0.75, 0.2321], ["Si", 0.125, 0.375, 0.1934], ["Si", 0.375, 0.125, 0.1934], ["Si", 0.125, 0.875, 0.1934], ["Si", 0.375, 0.625, 0.1934], ["Si", 0.625, 0.375, 0.1934], ["Si", 0.875, 0.125, 0.1934], ["Si", 0.625, 0.875, 0.1934], ["Si", 0.875, 0.625, 0.1934], ["Si", 0.0, 0.25, 0.1547], ["Si", 0.25, 0.0, 0.1547], ["Si", 0.0, 0.75, 0.1547], ["Si", 0.25, 0.5, 0.1547], ["Si", 0.5, 0.25, 0.1547], ["Si", 0.75, 0.0, 0.1547], ["Si", 0.5, 0.75, 0.1547], ["Si", 0.75, 0.5, 0.1547], ["Si", 0.125, 0.125, 0.1161], ["Si", 0.375, 0.375, 0.1161], ["Si", 0.125, 0.625, 0.1161], ["Si", 0.375, 0.875, 0.1161], ["Si", 0.625, 0.125, 0.1161], ["Si", 0.875, 0.375, 0.1161], ["Si", 0.625, 0.625, 0.1161], ["Si", 0.875, 0.875, 0.1161], ["Si", 0.0059, 0.9995, 0.0776], ["Si", 0.2525, 0.2496, 0.0754], ["Si", 0.9997, 0.5047, 0.076], ["Si", 0.2446, 0.7507, 0.0759], ["Si", 0.4996, 0.9999, 0.08], ["Si", 0.7481, 0.2522, 0.0796], ["Si", 0.4991, 0.4982, 0.0751], ["Si", 0.751, 0.7439, 0.0776], ["Si", 0.1244, 0.3779, 0.0373], ["Si", 0.3854, 0.1197, 0.0382], ["Si", 0.1208, 0.8763, 0.0347], ["Si", 0.3679, 0.6241, 0.0369], ["Si", 0.629, 0.3675, 0.0372], ["Si", 0.8762, 0.1292, 0.0437], ["Si", 0.62, 0.8715, 0.0434], ["Si", 0.8754, 0.6305, 0.0349], ["Si", 0.974, 0.268, 0.0032], ["Si", 0.279, 0.9781, 0.0001], ["Si", 0.9565, 0.7946, 0.9956], ["Si", 0.2315, 0.5137, 0.9965], ["Si", 0.5501, 0.1996, 0.0009], ["Si", 0.7515, 0.9974, 0.0099], ["Si", 0.4807, 0.7721, 0.0034], ["Si", 0.7736, 0.4741, 0.9999], ["O", 0.6648, 0.984, 0.8302], ["B", 0.974, 0.4288, 0.8373], ["O", 0.9653, 0.5874, 0.6755], ["O", 0.3311, 0.0235, 0.5225], ["O", 0.5445, 0.1609, 0.4653], ["O", 0.1707, 0.6221, 0.7684], ["B", 0.8096, 0.0695, 0.9029], ["O", 0.9931, 0.5278, 0.7414], ["B", 0.438, 0.285, 0.7649], ["O", 0.282, 0.4875, 0.5304], ["O", 0.3409, 0.8214, 0.7373], ["B", 0.6353, 0.2869, 0.8666], ["B", 0.1764, 0.4157, 0.6833], ["B", 0.4627, 0.1083, 0.7255], ["O", 0.2671, 0.9933, 0.8331], ["B", 0.2802, 0.6141, 0.7889], ["B", 0.6119, 0.9324, 0.7314], ["B", 0.1277, 0.5534, 0.7402], ["B", 0.3877, 0.9978, 0.8218], ["B", 0.8625, 0.8925, 0.4374], ["O", 0.6441, 0.8234, 0.7152], ["O", 0.1917, 0.5012, 0.7124], ["B", 0.608, 0.4432, 0.5098], ["O", 0.2245, 0.0604, 0.9641], ["O", 0.2538, 0.7627, 0.4371], ["O", 0.1155, 0.4481, 0.6512], ["O", 0.1453, 0.7005, 0.5671], ["B", 0.5179, 0.6966, 0.8937], ["O", 0.6267, 0.321, 0.5044], ["B", 0.0061, 0.6232, 0.8782], ["B", 0.0833, 0.5969, 0.5773], ["O", 0.3425, 0.3228, 0.7422], ["B", 0.4927, 0.2832, 0.924], ["B", 0.1005, 0.675, 0.9424], ["O", 0.6402, 0.778, 0.4911], ["O", 0.4926, 0.2471, 0.9608], ["O", 0.3159, 0.8767, 0.8867], ["B", 0.8095, 0.1654, 0.6882], ["O", 0.314, 0.4401, 0.9643], ["O", 0.5473, 0.7554, 0.8597], ["O", 0.595, 0.2456, 0.6562], ["O", 0.8716, 0.3717, 0.3994], ["O", 0.6547, 0.0963, 0.9889], ["O", 0.5467, 0.048, 0.6351], ["O", 0.9708, 0.3967, 0.7982], ["O", 0.5917, 0.2629, 0.9014], ["B", 0.0799, 0.0119, 0.7629], ["O", 0.6398, 0.4476, 0.675], ["B", 0.0356, 0.544, 0.6454], ["O", 0.9055, 0.1246, 0.7098], ["O", 0.6551, 0.1932, 0.8416], ["B", 0.2694, 0.9154, 0.5289], ["O", 0.3912, 0.8965, 0.3976], ["O", 0.405, 0.6969, 0.91], ["O", 0.3158, 0.5009, 0.8001], ["O", 0.7401, 0.9903, 0.9143], ["B", 0.4539, 0.0432, 0.5216], ["O", 0.019, 0.5946, 0.6113], ["O", 0.4683, 0.0817, 0.8357], ["O", 0.3577, 0.3762, 0.4777], ["O", 0.2023, 0.7965, 0.6247], ["O", 0.821, 0.8929, 0.4742], ["O", 0.4727, 0.3491, 0.796], ["B", 0.3008, 0.3473, 0.939], ["O", 0.3106, 0.299, 0.4181], ["O", 0.8747, 0.369, 0.9856], ["O", 0.6643, 0.9683, 0.7643], ["O", 0.3827, 0.8752, 0.9852], ["B", 0.6633, 0.9105, 0.7993], ["O", 0.5236, 0.0053, 0.714], ["B", 0.9144, 0.5519, 0.7082], ["B", 0.6207, 0.5027, 0.8452], ["O", 0.9514, 0.9731, 0.426], ["B", 0.4976, 0.9355, 0.6438], ["B", 0.1945, 0.798, 0.5857], ["O", 0.1335, 0.5992, 0.9752], ["O", 0.1293, 0.129, 0.4024], ["O", 0.901, 0.4833, 0.4829], ["O", 0.2435, 0.8337, 0.5008], ["O", 0.4637, 0.4595, 0.425], ["O", 0.9749, 0.3165, 0.7347], ["B", 0.6245, 0.7753, 0.6798], ["B", 0.158, 0.1664, 0.959], ["O", 0.4384, 0.806, 0.4714], ["O", 0.998, 0.7529, 0.9536], ["O", 0.4208, 0.9218, 0.7918], ["O", 0.7044, 0.5305, 0.9619], ["B", 0.7633, 0.7865, 0.4863], ["O", 0.6085, 0.6276, 0.9105], ["O", 0.8759, 0.1654, 0.8929], ["O", 0.3886, 0.3366, 0.9102], ["B", 0.6994, 0.5504, 0.6875], ["O", 0.0384, 0.1774, 0.971], ["B", 0.3778, 0.3791, 0.4393], ["B", 0.2403, 0.8809, 0.7226], ["B", 0.5949, 0.0856, 0.836], ["O", 0.0007, 0.5438, 0.8464], ["O", 0.5821, 0.0513, 0.4103], ["O", 0.2145, 0.8779, 0.6852], ["B", 0.3653, 0.8216, 0.7759], ["O", 0.8485, 0.901, 0.9889], ["B", 0.6259, 0.6193, 0.9494], ["B", 0.3085, 0.2549, 0.7111], ["O", 0.6618, 0.6575, 0.673], ["O", 0.1311, 0.835, 0.8536], ["O", 0.95, 0.3379, 0.8626], ["O", 0.7347, 0.0828, 0.67], ["O", 0.503, 0.1809, 0.755], ["B", 0.1596, 0.4942, 0.522], ["O", 0.0788, 0.5025, 0.5526], ["O", 0.7059, 0.2248, 0.4246], ["O", 0.6786, 0.3998, 0.8558], ["B", 0.9846, 0.1898, 0.7323], ["O", 0.024, 0.5287, 0.4277], ["B", 0.3127, 0.8035, 0.4691], ["B", 0.558, 0.2176, 0.4998], ["B", 0.2347, 0.9031, 0.8591], ["B", 0.9749, 0.4042, 0.7615], ["O", 0.078, 0.1326, 0.7502], ["B", 0.0123, 0.5044, 0.4656], ["O", 0.4931, 0.509, 0.8399], ["O", 0.57, 0.8354, 0.651], ["O", 0.7862, 0.2894, 0.6857], ["O", 0.3746, 0.9216, 0.6409], ["O", 0.3457, 0.7177, 0.7968], ["O", 0.6313, 0.6279, 0.4018], ["O", 0.7016, 0.5255, 0.5088], ["O", 0.6862, 0.6033, 0.8351], ["B", 0.5357, 0.8465, 0.4926], ["B", 0.9669, 0.0237, 0.8252], ["O", 0.2262, 0.3015, 0.6855], ["B", 0.0075, 0.837, 0.8603], ["O", 0.5357, 0.9489, 0.5154], ["O", 0.9478, 0.7348, 0.8705], ["O", 0.6653, 0.7867, 0.8027], ["O", 0.1605, 0.9307, 0.7482], ["O", 0.0042, 0.9737, 0.7911], ["B", 0.3033, 0.7724, 0.91], ["B", 0.811, 0.5622, 0.4942], ["O", 0.945, 0.9472, 0.8548], ["B", 0.3792, 0.4511, 0.5081], ["O", 0.2024, 0.7537, 0.9298], ["O", 0.3603, 0.1417, 0.7049], ["O", 0.8374, 0.6859, 0.4916], ["O", 0.2358, 0.8972, 0.5662], ["B", 0.2677, 0.8656, 0.6501], ["B", 0.926, 0.2156, 0.8607], ["B", 0.4265, 0.4541, 0.8127], ["O", 0.9539, 0.1485, 0.8288], ["O", 0.8098, 0.8069, 0.4138], ["O", 0.1207, 0.4956, 0.4855], ["O", 0.0654, 0.5943, 0.9097], ["B", 0.6336, 0.7177, 0.8341], ["O", 0.2081, 0.2642, 0.9404], ["O", 0.5678, 0.7019, 0.9722], ["B", 0.626, 0.1226, 0.6531], ["B", 0.6123, 0.1475, 0.433], ["B", 0.6742, 0.3281, 0.6721], ["O", 0.4934, 0.4885, 0.5187], ["O", 0.4996, 0.1594, 0.5291], ["O", 0.7942, 0.5397, 0.7143]]}, "definitions": "The barrier for holes is the channel's valence edge less the insulator's, and that for electrons is the insulator's conduction edge less the channel's. By our own rule, the glass's valence edge passes over one filled level for every 20 anions, which in oxides usually puts it 0.2 to 0.7 eV under the highest, and with nitrogen can put it further. Its conduction edge passes over up to as many empty levels that are spread over fewer than ten atoms.", "run_times": ["r²SCAN and HSE06 on the channel's crystal in our DFT code (8 atoms): 26 s on 16 vCPUs (Intel Xeon).", "melt, quench and vibrations of the glass with PET-MAD, 6 runs (130 atoms): 1,594 to 1,760 s each on 4 vCPUs (Intel Xeon).", "r²SCAN relaxation of the glass in our DFT code, 6 runs (130 atoms): 505 to 1,236 s each on 16 vCPUs (AMD EPYC, Intel Xeon).", "levels of the glass in our DFT code, once with HSE06 and twice with dielectric-dependent PBE0, 6 runs (130 atoms): 222 to 370 s each on 16 vCPUs (AMD EPYC, Intel Xeon).", "melt and quench of the insulator on the channel with PET-MAD, 10 runs (249 atoms): 623 to 1,571 s each on 16 vCPUs (AMD EPYC, Intel Xeon).", "r²SCAN relaxation of the stack in our DFT code, 10 runs (249 atoms): 131 to 528 s each on 16 vCPUs (AMD EPYC, Intel Xeon)."]}